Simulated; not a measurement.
{"material": "amorphous Ta₇₄Zr₂₁Si₅ oxide", "family": "optical oxide films and glasses", "design": {"base": "Ta", "second": "Si", "second_percent": 5, "third": "Zr", "third_percent": 21, "fourth": null, "fourth_percent": 0}, "nominal_atomic_percent": {"O": 70.33, "Si": 1.48, "Ta": 21.96, "Zr": 6.23}, "method": "One cell of this glass, which learned potentials quenched from the melt and DFT then relaxed. One cell's values scatter about the glass's. Springs kept the hot anions from pairing. So fast a quench leaves more disorder than a real glass has, and the composition may really crystallise or unmix. VASP then calculated the cells in r²SCAN+rVV10 at one k-point, without spin. A cell counts as relaxed if no force is over 0.15 eV/Å. A learned potential proposes how the ions follow a strain or a field, and directions in which it slides are pinned. That can leave one cell's modulus a fifth too high. The moduli are Voigt's averages, an upper bound. Neighbours are counted within 1.32 times the cation's usual distance to its three nearest anions, and their means are over the cations. The mean bond length averages each kind of bond's median. The formation energy is from the elements' crystals and molecules, whose runs had their own cutoff and k-meshes, with no correction. The electrons' responses are plain r²SCAN's. The spectrum is of independent electrons on a finer mesh, with the empty bands raised by HSE06's shift. Tauc's line is fitted where α is 30,000 to 200,000 per cm, and no gap is given where it ends well below the cells' lowest transitions. The index is at 633 nm, from ε∞ in a finite field, with that spectrum's dispersion.", "check_against_measurements": {"summary": "Against measurements on dense films and bulk glasses of oxides and oxynitrides, this method's mean error, and its root-mean-square error in a change, were: density 1% low and 5% (45 cases); Young's modulus 18% low and 21% (29 cases); index 1% high and 3% (34 cases); dielectric constant κ 3% low and 37% (76 cases); Tauc gap 13% low and 23% (31 cases, and 1 with no value). Over amorphous materials of all sorts, they were 1% high and 2% for 50 bond lengths, and 1% high and 13% for 53 coordination numbers. No formation energy or thermal conductivity was compared.", "properties": {"density": {"bar": "met", "least_change_taken_as_resolved": "12%"}, "Young's modulus": {"bar": "missed, with an error in a change of 21% (23% among films), against a bar of 11% and 64% for predicting no change", "least_change_taken_as_resolved": "26%"}, "refractive index": {"bar": "missed, with an error in a change of 4.1% among films, against a bar of 3.5% and 19% for predicting no change", "least_change_taken_as_resolved": "7%"}, "dielectric constant κ": {"bar": "missed, with an error in a change of 37% (45% among films), against a bar of 15% and 90% for predicting no change", "least_change_taken_as_resolved": "57%"}, "Tauc gap": {"bar": "missed, with an error in a change of 23%, against a bar of 9% and 39% for predicting no change", "least_change_taken_as_resolved": "26%"}, "mean bond length": {"bar": "missed, with an error in a change of 2.7% among films, against a bar of 2% and 22% for predicting no change", "least_change_taken_as_resolved": "4%"}, "mean coordination number": {"bar": "missed, with an error in a change of 13% (15% among films), against a bar of 10% and 69% for predicting no change", "least_change_taken_as_resolved": "17%"}}}, "atoms_in_the_cell": {"O": 71, "Si": 2, "Ta": 22, "Zr": 6}, "density_g_per_cm3": 6.613, "youngs_modulus_gpa": 74.262, "mean_coordination": 5.4, "mean_bond_length_angstrom": 1.959, "formation_energy_ev_per_atom": -3.108, "static_dielectric_constant": 15.432, "refractive_index": 2.035, "tauc_gap_ev": 4.814, "bulk_modulus_gpa": 55.359, "shear_modulus_gpa": 29.09, "electronic_dielectric_constant": 3.986, "hse06_gap_between_levels_at_gamma_ev": 4.754, "failures": [], "structure_from_the_learned_potential": {"cubic_cell_side_angstrom": 11.302, "positions_angstrom": {"O": [[1.208, 4.872, 8.827], [2.83, 5.004, 6.793], [8.454, 4.56, 9.121], [3.897, 0.557, 1.918], [8.202, 8.464, 9.272], [5.177, 9.19, 8.741], [8.213, 5.65, 6.741], [3.244, 10.339, 7.162], [3.225, 3.23, 8.832], [7.822, 4.315, 4.413], [8.653, 9.421, 6.819], [3.709, 0.355, 9.574], [1.036, 1.243, 7.931], [1.434, 7.909, 6.173], [8.06, 10.631, 10.773], [8.647, 2.075, 3.029], [10.463, 2.922, 9.475], [6.318, 10.375, 6.918], [1.462, 10.836, 1.665], [1.712, 5.958, 4.346], [6.392, 0.466, 9.035], [10.466, 6.132, 5.348], [9.715, 4.945, 2.322], [3.536, 4.145, 0.216], [11.092, 0.356, 10.549], [4.578, 4.322, 4.801], [1.849, 8.935, 3.649], [0.425, 2.098, 2.593], [2.59, 8.322, 8.654], [8.505, 7.046, 1.165], [7.437, 1.653, 6.042], [7.039, 10.753, 4.286], [3.769, 8.024, 11.134], [6.281, 8.556, 0.404], [6.991, 7.732, 6.293], [10.011, 7.115, 7.775], [4.325, 1.3, 6.928], [8.247, 9.577, 2.194], [2.96, 0.101, 4.418], [4.299, 9.217, 2.466], [2.062, 2.751, 5.473], [5.99, 4.207, 9.677], [6.102, 3.99, 7.006], [10.034, 0.086, 1.814], [0.896, 5.406, 1.024], [3.383, 6.567, 2.076], [11.232, 7.015, 9.965], [10.298, 3.988, 7.181], [0.044, 9.646, 8.498], [10.068, 5.082, 10.856], [6.926, 0.633, 1.856], [0.977, 10.718, 6.115], [8.37, 7.073, 4.184], [5.442, 1.774, 3.977], [1.666, 1.957, 0.134], [10.527, 3.4, 4.583], [8.011, 1.943, 10.381], [10.438, 8.555, 5.052], [6.041, 6.881, 8.563], [9.4, 0.053, 4.667], [5.627, 3.636, 2.129], [2.553, 3.843, 3.027], [11.164, 7.399, 2.589], [9.978, 8.656, 11.194], [5.148, 2.197, 0.121], [6.069, 6.861, 2.721], [5.412, 6.049, 0.339], [10.105, 2.608, 0.771], [7.598, 4.291, 0.673], [3.639, 5.816, 9.141], [9.045, 0.455, 8.505]], "Si": [[2.74, 4.696, 8.373], [7.845, 0.507, 9.684]], "Ta": [[9.506, 4.588, 5.662], [4.902, 7.68, 1.508], [1.561, 9.367, 7.239], [10.185, 8.378, 9.23], [5.618, 4.235, 0.256], [7.884, 11.159, 5.837], [10.135, 3.131, 2.761], [0.688, 7.593, 4.275], [8.928, 3.513, 10.887], [2.884, 10.424, 2.884], [9.038, 7.599, 5.871], [8.087, 8.982, 0.485], [4.776, 11.234, 8.099], [2.561, 4.986, 1.601], [4.1, 7.624, 9.396], [0.345, 0.919, 1.084], [8.51, 0.081, 2.937], [6.884, 8.707, 7.816], [2.747, 4.407, 4.973], [6.846, 5.11, 8.23], [5.407, 1.649, 2.112], [10.817, 1.198, 8.944]], "Zr": [[10.549, 6.666, 0.826], [2.383, 0.919, 6.202], [10.627, 5.18, 8.845], [6.253, 3.179, 5.133], [3.344, 2.12, 10.449], [7.791, 5.878, 2.767]]}}, "structure_relaxed_by_dft": {"cubic_cell_side_angstrom": 11.283, "positions_angstrom": {"O": [[1.214, 4.858, 8.8], [2.845, 4.998, 6.777], [8.451, 4.561, 9.092], [3.887, 0.568, 1.9], [8.173, 8.46, 9.272], [5.153, 9.169, 8.72], [8.182, 5.64, 6.715], [3.235, 10.315, 7.149], [3.227, 3.204, 8.808], [7.811, 4.295, 4.406], [8.657, 9.397, 6.838], [3.683, 0.353, 9.557], [1.027, 1.236, 7.903], [1.407, 7.873, 6.171], [8.061, 10.619, 10.778], [8.639, 2.078, 3.051], [10.431, 2.903, 9.448], [6.325, 10.372, 6.928], [1.452, 10.799, 1.641], [1.701, 5.934, 4.31], [6.352, 0.451, 9.059], [10.484, 6.134, 5.359], [9.705, 4.945, 2.298], [3.535, 4.132, 0.213], [11.031, 0.35, 10.517], [4.587, 4.333, 4.772], [1.845, 8.923, 3.652], [0.44, 2.09, 2.579], [2.583, 8.286, 8.639], [8.481, 7.037, 1.15], [7.458, 1.696, 6.064], [7.057, 10.759, 4.341], [3.711, 8.045, 11.142], [6.264, 8.559, 0.402], [6.987, 7.737, 6.261], [9.979, 7.116, 7.757], [4.327, 1.304, 6.908], [8.229, 9.553, 2.238], [2.961, 0.106, 4.404], [4.3, 9.208, 2.471], [2.054, 2.749, 5.465], [6.007, 4.191, 9.663], [6.049, 3.979, 6.999], [10.008, 0.074, 1.823], [0.881, 5.369, 1.033], [3.38, 6.549, 2.08], [11.215, 7.012, 9.936], [10.261, 3.974, 7.163], [0.051, 9.659, 8.489], [10.072, 5.065, 10.829], [6.927, 0.622, 1.873], [0.968, 10.682, 6.081], [8.373, 7.004, 4.173], [5.424, 1.756, 3.98], [1.645, 1.954, 0.119], [10.548, 3.416, 4.564], [7.988, 1.947, 10.359], [10.395, 8.561, 5.019], [6.039, 6.869, 8.538], [9.422, 0.09, 4.711], [5.668, 3.645, 2.134], [2.579, 3.798, 3.016], [11.139, 7.386, 2.579], [9.966, 8.654, 11.179], [5.154, 2.209, 0.128], [6.056, 6.833, 2.699], [5.37, 6.063, 0.289], [10.083, 2.596, 0.764], [7.594, 4.327, 0.658], [3.649, 5.793, 9.135], [8.985, 0.443, 8.459]], "Si": [[2.751, 4.68, 8.357], [7.815, 0.499, 9.684]], "Ta": [[9.503, 4.586, 5.631], [4.885, 7.676, 1.496], [1.554, 9.343, 7.224], [10.161, 8.387, 9.216], [5.619, 4.243, 0.249], [7.922, 11.178, 5.895], [10.134, 3.127, 2.743], [0.675, 7.584, 4.271], [8.915, 3.516, 10.846], [2.873, 10.406, 2.869], [9.015, 7.589, 5.864], [8.083, 8.962, 0.519], [4.76, 11.209, 8.083], [2.555, 4.964, 1.604], [4.089, 7.61, 9.41], [0.326, 0.907, 1.068], [8.5, 0.084, 2.978], [6.868, 8.683, 7.818], [2.748, 4.404, 4.955], [6.838, 5.099, 8.194], [5.405, 1.648, 2.11], [10.775, 1.177, 8.899]], "Zr": [[10.539, 6.651, 0.821], [2.373, 0.917, 6.179], [10.62, 5.184, 8.821], [6.231, 3.169, 5.13], [3.338, 2.113, 10.442], [7.759, 5.827, 2.754]]}}, "run_times": ["melt and quench on the learned potential PET-MAD-S 1.6 (with VASP's single points, to correct its pressure), 6 runs (98 to 101 atoms): 5,810 to 7,485 s each on 4 vCPUs (AMD EPYC).", "r²SCAN+rVV10 relaxation in VASP, 6 runs (98 to 101 atoms): 368 to 6,227 s each on 16 vCPUs (AMD EPYC, Intel Xeon).", "r²SCAN response to a field in VASP, 4 runs (98 to 101 atoms): 1,475 to 5,356 s each on 16 vCPUs (AMD EPYC, Intel Xeon).", "r²SCAN+rVV10 force constants in VASP, 4 runs (98 to 101 atoms): 580 to 1,008 s each on 16 vCPUs (AMD EPYC, Intel Xeon).", "r²SCAN+rVV10 elastic constants in VASP, 5 runs (98 to 101 atoms): 762 to 1,281 s each on 16 vCPUs (Intel Xeon).", "HSE06 levels in VASP, 4 runs (98 to 101 atoms): 265 to 329 s each on 16 vCPUs (AMD EPYC, Intel Xeon).", "r²SCAN optical spectrum in VASP, 4 runs (98 to 101 atoms): 528 to 1,144 s each on 16 vCPUs (AMD EPYC, Intel Xeon).", "r²SCAN response to a field in VASP (again, by damped steps, as the Born charges had missed their sum rule) (98 atoms): 6,433 s on 16 vCPUs (AMD EPYC).", "r²SCAN+rVV10 elastic constants in VASP, with no result: 3,378 s on 16 vCPUs (AMD EPYC)."]}